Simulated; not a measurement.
{"formula": "Rb2SnTe3", "space_group": "P-1", "property": "Mössbauer parameters", "of": {"nucleus": "119Sn"}, "method": {"name": "r²SCAN+rVV10", "program": "dft", "known_error": "In our tests its isomer shifts missed 27 measured ones by 0.12 mm/s on average, and its splittings were typically a quarter off, and too large for tin(II)."}, "notes": ["The parameters are for atoms at rest. Velocities are for the γ ray of 23.87 keV. The splitting has the sign of eQVzz, for the excited level's tabulated quadrupole moment Q of −132 mb (Stone, IAEA, INDC(NDS)-0833, 2021).", "The isomer shift is against CaSnO₃ or SnO₂, from the density at the nucleus by a straight line that is fitted to the measured shifts of 27 sites. How well it ranks similar crystals hasn't been tested.", "Spin–orbit coupling is left out, which can move the gradients at and beside Sn and Te. In our tests it moved some heavy elements' by next to nothing, and Bi's in Bi₂Se₃ by over half.", "Where the asymmetry is near 1, the signs and Vzz's axis say little.", "The remaining notes are on the crystal's structure and ground state.", "The gap in r²SCAN+rVV10 is typically 20 to 30% too narrow, by our tests.", "With spin–orbit coupling a gap in r²SCAN+rVV10 is usually too narrow, so it needn't be nearer the real one than the gap without."], "caution": "The crystal's structure or ground state is in some doubt; see the notes after the results.", "values": {"sites": {"Sn": {"isomer_shift_mm_per_s": 1.76, "quadrupole_splitting_mm_per_s": -1.0, "Vzz_1e21_V_per_m2": 10.6, "asymmetry": 0.91, "Vzz_axis": "at 82° to its shortest bond (to Te)"}}}, "structure": {"cell": {"a": 7.478, "b": 8.1, "c": 9.595, "alpha": 74.25, "beta": 74.85, "gamma": 67.88}, "sites": [["Rb", "2i", 0.1191, 0.2042, 0.1014], ["Rb", "2i", 0.3691, 0.5195, 0.3194], ["Sn", "2i", 0.351, 0.0615, 0.6883], ["Te", "2i", 0.1448, 0.4103, 0.7091], ["Te", "2i", 0.2675, 0.9496, 0.4616], ["Te", "2i", 0.3638, 0.7973, 0.9325]], "relaxed_in": "r²SCAN+rVV10", "starting_structure": "a calculated one from the Alexandria database"}, "ground_state": {"method": "r²SCAN+rVV10", "program": "dft", "energy_above_hull_meV_per_atom": 21, "magnetic_order": "none"}, "notes_on_the_results": {"notes": ["By Löwdin's projections, Sn's valence shell holds 1.35 s and 2.30 p electrons, of which the p orbital along the axis of Vzz holds 0.74 electrons, and the two across it 0.78 each on average. These counts move charge from anions to cations, so they compare only between sites with like neighbours, and to about 0.03 electron. In our tests an imbalance of under 0.2 electron followed the gradient poorly. In a few test crystals an s electron was worth about +3.6 mm/s of shift, and a p electron −0.4.", "The remaining notes are on the crystal's structure and ground state.", "The crystal lies 21 meV per atom above another structure of this formula, one built by analogy with a form of K₂SnTe₃, in space group Cmce."]}, "run_times": {"this_property": ["r²SCAN+rVV10 single point with electric field gradients (12 atoms, 90 k-points): 13 s on 16 vCPUs (AMD EPYC).", "r²SCAN+rVV10 single point (12 atoms, 90 k-points): 28 s on 16 vCPUs (AMD EPYC).", "Together these used 11 vCPU-minutes."]}}